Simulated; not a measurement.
{"material": "amorphous SiO₂/largely crystalline HfO₂ with an oxide layer of 50% Nb and 50% Sn", "family": "dipole layers between amorphous silica and largely crystalline hafnia", "design": {"dopant": "Sn", "codopant": "Nb", "share": 50}, "added_cations_1e14_per_cm2": {"Nb": 3.63, "Sn": 3.63}, "method": "Learned potentials made this structure. NEP89 quenched the two films, and PET-MAD relaxed them, and then, with every mass set to 25 u, melted the middle of the stack at 5000 K, held it at 3200 K for 4.5 ps, cooled it to 1400 K in 9 ps and then to 100 K, and relaxed it. r²SCAN at 500 eV (PAW, Γ point, dipole correction) then relaxed it for up to 12 steps, towards 0.12 eV/Å. Atoms tagged 0 stayed where the potentials put them, and those tagged 2 moved as one body. The undoped stacks' and crystalline oxides' values were calculated beforehand in the DFT code, with the same PAW files. A threshold shift is the vacuum step of a blank, which is the same stack with a layer of HfO₂, less this stack's.", "check_against_measurements": "This method missed its check: for six elements, differences between mean shifts were 0.32 V off, where 0.25 was allowed and predicting no change gives 0.44. That supports a large change's direction, and not its size. The other quantities are unchecked. No measured shift was compared for Nb. No measured shift was compared for Sn.", "limits": "There is no silicon channel, gate metal or fixed charge, and the layer was put at the interface by hand. The potentials have no explicit long-range electrostatics. PET-MAD's energies favour large dipoles more than r²SCAN's do, so it probably exaggerates differences between layers. The slab's free faces can set its gap. The melt's height is fixed by an assumed volume for each oxide, which the added thickness mostly repeats.", "note": "This is one small glass. Its step scatters from glass to glass by 0.6 to 1.2 V, depending on the layer, so only the mean of many is a prediction. A state's shares are as the DFT code divides it among the atoms, and another division would give other shares.", "zero_of_the_shifts": "The blank only adds HfO₂ to HfO₂, which should shift nothing, yet its vacuum step lies 0.26 ± 0.05 V from that of the stack with no layer, for an unknown cause. So the zero of these shifts is unsure by about that much, and those from the blank were mostly more negative than the measured ones. This layer's mean shift is negative from the blank and positive from the stack with no layer, so the calculation doesn't show which way it moves a threshold.", "threshold_shift_of_all_cells_V": {"mean": -0.095, "standard_error": 0.073, "cells": 119, "mean_from_the_stack_with_no_layer": 0.182}, "r2SCAN": {"vacuum_step_hafnia_less_silica_eV": -1.899, "slab_gap_eV": 3.204, "highest_filled_state_shares": {"O": 0.94, "Si": 0.01, "Hf": 0.03, "Sn": 0.01, "Nb": 0.01}, "lowest_empty_state_shares": {"O": 0.5, "Si": 0.01, "Hf": 0.05, "Sn": 0.28, "Nb": 0.17}, "threshold_shift_V": 0.728, "largest_force_left_eV_per_angstrom": 0.053, "dopants": {"Nb": {"effective_coordination_number": 4.88, "oxygen_bond_angstrom": 1.932, "share_of_its_oxygens_on_Si": 0.11, "share_of_its_oxygens_on_Hf": 0.72}, "Sn": {"effective_coordination_number": 4.63, "oxygen_bond_angstrom": 2.009, "share_of_its_oxygens_on_Si": 0.21, "share_of_its_oxygens_on_Hf": 0.58}}, "Si_O_Si_bridges": 45, "oxygens_on_one_Si": 6, "O_O_bonds": 0}, "structure_from_the_learned_potentials": {"cell_angstrom": [10.5, 10.5, 29.0], "elements": "O O O O O Si Si O O O O O O O Si O O Si O O O Si Si Si Si O O Si O O O Si O Si O O O O O O O Si O O O Si O Si O O Si Si O O Si O Si O O Si Si O O O Si O Si O O Si O Si Hf Hf Hf Hf Hf O O O O Hf O O Hf O Hf Hf Hf O O O O Hf O Hf O O O O O O O O O O O O O O O Hf Hf O Hf O Hf O O O Hf O Hf O O O O Hf O Hf O Hf Hf Hf O O O O O O O O O Hf O O O Sn O O Nb Sn O Sn O O O O Sn O Nb O O Nb O O Nb O O O", "tags": "11101111001111100001111010001011000001101101100001000001001011000110000121212121212221212211122211122221221121121221221211112211111121221221221111111111111111111111111111", "positions_angstrom": [[4.732, 3.311, 14.893], [2.634, 9.136, 10.558], [2.385, 4.55, 9.779], [6.349, 4.383, 5.634], [6.921, 9.035, 9.112], [3.104, 7.907, 11.537], [2.067, 4.896, 11.321], [4.646, 7.524, 11.197], [3.03, 7.819, 5.986], [0.044, 4.913, 8.365], [0.213, 0.314, 9.803], [8.568, 4.206, 12.009], [7.584, 10.284, 11.518], [6.208, 5.476, 11.765], [5.377, 2.296, 13.789], [4.617, 9.996, 6.155], [5.6, 1.878, 5.64], [1.66, 4.864, 8.421], [2.139, 3.711, 7.389], [2.258, 6.5, 11.48], [7.293, 7.769, 11.392], [7.147, 4.519, 12.651], [2.593, 9.693, 8.994], [7.954, 4.515, 5.898], [6.073, 6.816, 10.887], [3.749, 8.804, 8.335], [10.024, 2.492, 7.32], [2.183, 3.877, 5.768], [4.409, 2.392, 10.183], [4.959, 3.397, 7.714], [2.888, 8.37, 13.113], [9.776, 3.461, 11.287], [3.728, 3.622, 5.338], [8.817, 10.15, 6.034], [9.662, 0.844, 5.303], [1.021, 2.878, 5.172], [1.15, 9.013, 8.333], [6.366, 3.155, 12.838], [6.323, 6.553, 9.291], [2.187, 6.271, 7.826], [0.521, 4.474, 11.533], [3.455, 2.347, 11.528], [5.723, 0.973, 8.113], [9.302, 8.719, 9.903], [2.112, 1.512, 11.205], [6.803, 7.678, 8.185], [1.872, 5.429, 5.359], [10.202, 9.527, 8.817], [5.679, 7.827, 7.016], [4.267, 1.669, 12.758], [5.149, 3.364, 6.086], [10.038, 2.383, 5.692], [9.385, 9.998, 7.536], [8.171, 4.303, 7.514], [5.798, 0.552, 6.531], [3.133, 0.765, 8.644], [9.48, 3.697, 8.262], [8.848, 3.365, 5.152], [10.129, 1.989, 11.846], [4.233, 8.568, 6.821], [7.804, 9.034, 10.497], [9.27, 3.21, 9.765], [7.244, 10.468, 6.151], [8.555, 5.945, 5.382], [9.135, 7.288, 6.101], [3.091, 3.862, 12.034], [4.47, 1.911, 8.641], [8.223, 7.359, 7.46], [0.26, 7.228, 6.279], [1.817, 6.752, 6.314], [8.934, 8.699, 5.3], [0.639, 0.807, 11.31], [0.894, 1.3, 23.412], [4.789, 4.698, 19.407], [3.489, 3.051, 22.327], [10.397, 8.382, 19.675], [8.737, 6.55, 22.303], [1.882, 4.825, 18.724], [2.373, 4.799, 22.031], [0.952, 8.129, 17.766], [7.618, 4.801, 22.019], [7.584, 9.817, 18.346], [4.86, 3.055, 23.8], [7.302, 10.045, 23.837], [6.154, 1.299, 23.423], [6.066, 10.356, 19.496], [3.49, 6.552, 22.324], [10.104, 1.255, 19.616], [8.735, 10.05, 22.302], [2.046, 3.048, 23.848], [8.942, 3.078, 20.205], [3.915, 6.574, 20.116], [6.024, 2.729, 19.461], [6.154, 4.8, 23.42], [10.104, 3.05, 23.778], [0.899, 4.798, 23.413], [6.837, 6.566, 16.577], [0.791, 1.516, 17.646], [9.11, 6.539, 20.116], [4.899, 1.307, 21.841], [4.9, 8.301, 21.84], [7.303, 6.55, 23.834], [2.045, 6.551, 23.84], [6.799, 7.922, 19.194], [7.619, 8.3, 22.016], [10.146, 1.304, 21.822], [0.707, 7.939, 14.599], [3.199, 8.512, 18.458], [10.147, 8.304, 21.824], [4.171, 5.934, 17.785], [1.676, 1.357, 14.274], [6.156, 8.298, 23.418], [2.336, 2.825, 18.352], [7.302, 3.052, 23.836], [0.898, 8.301, 23.411], [3.284, 0.971, 18.22], [3.488, 10.054, 22.323], [4.858, 10.054, 23.795], [9.768, 3.483, 15.297], [2.044, 10.051, 23.844], [3.702, 4.6, 16.036], [0.873, 2.861, 19.822], [4.669, 1.253, 19.738], [9.081, 8.368, 18.101], [10.105, 6.552, 23.778], [4.858, 6.552, 23.8], [3.585, 3.054, 20.164], [4.871, 8.491, 19.635], [8.919, 9.989, 20.127], [9.524, 8.549, 15.839], [0.238, 10.233, 15.969], [0.079, 4.812, 19.783], [8.736, 3.051, 22.304], [1.943, 9.954, 17.502], [2.371, 1.303, 22.028], [10.147, 4.799, 21.826], [2.705, 9.331, 15.695], [2.374, 8.304, 22.03], [4.897, 4.805, 21.841], [0.888, 10.153, 19.417], [10.102, 10.056, 23.777], [7.618, 1.3, 22.025], [1.109, 6.734, 19.896], [7.989, 6.529, 18.356], [9.268, 4.708, 18.191], [4.355, 6.783, 15.32], [2.471, 5.38, 14.175], [7.709, 3.251, 18.617], [5.329, 8.996, 17.391], [2.061, 3.411, 16.353], [2.403, 6.748, 18.345], [7.218, 10.012, 13.476], [2.091, 6.268, 16.487], [0.631, 2.104, 15.709], [4.195, 3.569, 17.738], [3.736, 10.028, 20.339], [8.471, 1.29, 18.276], [7.345, 3.739, 16.679], [1.484, 9.866, 14.117], [8.853, 9.155, 14.087], [8.495, 4.802, 15.695], [0.616, 10.085, 12.359], [7.634, 9.297, 16.369], [2.46, 7.062, 14.726], [5.964, 8.689, 14.216], [6.305, 1.056, 14.32], [5.785, 7.984, 15.95], [6.723, 5.116, 19.082], [9.286, 6.453, 16.209], [7.546, 5.153, 14.121]]}, "structure_after_r2SCAN": {"cell_angstrom": [10.5, 10.5, 29.0], "elements": "O O O O O Si Si O O O O O O O Si O O Si O O O Si Si Si Si O O Si O O O Si O Si O O O O O O O Si O O O Si O Si O O Si Si O O Si O Si O O Si Si O O O Si O Si O O Si O Si Hf Hf Hf Hf Hf O O O O Hf O O Hf O Hf Hf Hf O O O O Hf O Hf O O O O O O O O O O O O O O O Hf Hf O Hf O Hf O O O Hf O Hf O O O O Hf O Hf O Hf Hf Hf O O O O O O O O O Hf O O O Sn O O Nb Sn O Sn O O O O Sn O Nb O O Nb O O Nb O O O", "tags": "11101111001111100001111010001011000001101101100001000001001011000110000121212121212221212211122211122221221121121221221211112211111121221221221111111111111111111111111111", "positions_angstrom": [[4.64, 3.234, 14.783], [2.642, 9.153, 10.516], [2.355, 4.505, 9.779], [6.349, 4.383, 5.634], [6.924, 9.014, 9.122], [3.114, 7.893, 11.437], [2.051, 4.875, 11.317], [4.651, 7.504, 11.114], [3.03, 7.819, 5.986], [0.044, 4.913, 8.365], [0.157, 0.356, 9.745], [8.519, 4.187, 12.008], [7.584, 10.22, 11.501], [6.122, 5.369, 11.609], [5.312, 2.217, 13.701], [4.617, 9.996, 6.155], [5.6, 1.878, 5.64], [1.66, 4.864, 8.421], [2.139, 3.711, 7.389], [2.254, 6.488, 11.411], [7.31, 7.667, 11.336], [7.04, 4.446, 12.543], [2.593, 9.712, 8.956], [7.954, 4.515, 5.898], [6.06, 6.761, 10.813], [3.749, 8.804, 8.335], [10.024, 2.492, 7.32], [2.183, 3.877, 5.768], [4.402, 2.378, 10.161], [4.959, 3.397, 7.714], [2.895, 8.359, 13.006], [9.747, 3.465, 11.292], [3.728, 3.622, 5.338], [8.817, 10.15, 6.034], [9.662, 0.844, 5.303], [1.021, 2.878, 5.172], [1.15, 9.013, 8.333], [6.303, 3.052, 12.731], [6.31, 6.516, 9.223], [2.187, 6.271, 7.826], [0.501, 4.467, 11.56], [3.42, 2.326, 11.476], [5.723, 0.973, 8.113], [9.325, 8.691, 9.898], [2.056, 1.547, 11.118], [6.803, 7.678, 8.185], [1.872, 5.429, 5.359], [10.202, 9.527, 8.817], [5.679, 7.827, 7.016], [4.188, 1.581, 12.696], [5.149, 3.364, 6.086], [10.038, 2.383, 5.692], [9.385, 9.998, 7.536], [8.171, 4.303, 7.514], [5.798, 0.552, 6.531], [3.122, 0.781, 8.595], [9.48, 3.697, 8.262], [8.848, 3.365, 5.152], [10.088, 1.981, 11.845], [4.233, 8.568, 6.821], [7.824, 8.971, 10.496], [9.266, 3.215, 9.765], [7.244, 10.468, 6.151], [8.555, 5.945, 5.382], [9.135, 7.288, 6.101], [3.088, 3.837, 12.01], [4.467, 1.917, 8.617], [8.223, 7.359, 7.46], [0.26, 7.228, 6.279], [1.817, 6.752, 6.314], [8.934, 8.699, 5.3], [0.597, 0.831, 11.241], [0.53, 1.231, 23.162], [4.451, 4.596, 19.238], [3.125, 2.982, 22.078], [10.082, 8.338, 19.43], [8.373, 6.481, 22.054], [1.528, 4.772, 18.464], [2.008, 4.73, 21.782], [0.675, 8.037, 17.551], [7.253, 4.732, 21.77], [7.248, 9.713, 18.056], [4.496, 2.986, 23.551], [6.938, 9.976, 23.588], [5.79, 1.23, 23.174], [5.697, 10.283, 19.205], [3.126, 6.483, 22.075], [9.757, 1.217, 19.33], [8.371, 9.981, 22.053], [1.682, 2.979, 23.599], [8.59, 3.038, 19.909], [3.533, 6.505, 19.896], [5.692, 2.64, 19.275], [5.79, 4.731, 23.171], [9.74, 2.981, 23.529], [0.534, 4.729, 23.164], [6.829, 6.493, 16.387], [0.305, 1.724, 17.398], [8.794, 6.466, 19.944], [4.535, 1.238, 21.592], [4.535, 8.232, 21.591], [6.939, 6.481, 23.585], [1.681, 6.482, 23.591], [6.458, 7.854, 19.086], [7.254, 8.231, 21.767], [9.782, 1.235, 21.573], [0.639, 7.886, 14.389], [3.014, 8.402, 18.139], [9.783, 8.235, 21.574], [3.932, 5.838, 17.624], [1.509, 1.307, 14.153], [5.792, 8.229, 23.169], [1.981, 2.796, 18.116], [6.938, 2.982, 23.587], [0.534, 8.232, 23.162], [2.916, 0.937, 17.963], [3.123, 9.984, 22.074], [4.494, 9.984, 23.546], [9.491, 3.45, 15.02], [1.68, 9.982, 23.595], [3.555, 4.535, 15.838], [0.539, 2.814, 19.638], [4.323, 1.185, 19.49], [8.754, 8.202, 17.879], [9.741, 6.482, 23.529], [4.494, 6.483, 23.551], [3.218, 2.974, 19.936], [4.552, 8.435, 19.453], [8.588, 9.911, 19.862], [9.462, 8.425, 15.713], [0.188, 10.116, 15.888], [-0.257, 4.757, 19.54], [8.371, 2.982, 22.054], [1.766, 9.835, 17.282], [2.007, 1.234, 21.779], [9.782, 4.73, 21.576], [2.618, 9.227, 15.511], [2.009, 8.235, 21.781], [4.533, 4.736, 21.592], [0.541, 10.123, 19.089], [9.738, 9.987, 23.528], [7.254, 1.231, 21.776], [0.782, 6.677, 19.666], [7.593, 6.433, 18.317], [8.952, 4.749, 17.913], [4.295, 6.707, 15.167], [2.432, 5.339, 14.011], [7.341, 3.14, 18.338], [5.294, 8.938, 17.091], [1.85, 3.421, 16.093], [2.126, 6.653, 18.128], [7.252, 10.003, 13.458], [1.943, 6.257, 16.265], [0.413, 2.178, 15.45], [3.89, 3.471, 17.566], [3.358, 9.961, 20.077], [8.074, 1.182, 18.038], [7.073, 3.682, 16.466], [1.344, 9.818, 13.998], [8.961, 9.247, 13.954], [8.298, 4.814, 15.534], [0.605, 10.047, 12.209], [7.542, 9.242, 16.067], [2.387, 7.046, 14.514], [5.978, 8.568, 13.945], [6.238, 0.992, 14.27], [5.743, 7.886, 15.666], [6.377, 4.996, 18.936], [9.296, 6.376, 15.705], [7.282, 5.155, 14.0]]}, "run_times": ["melt and quench of 2 cells with the learned potential PET-MAD, 64 runs (170 atoms): 2,131 to 8,545 s each on 4 vCPUs (AMD EPYC, Intel Xeon).", "r²SCAN relaxation, 128 runs (170 atoms): 104 to 881 s each on 16 vCPUs (AMD EPYC, Intel Xeon).", "HSE06 single point, 3 runs (170 atoms): 659 to 1,040 s each on 16 vCPUs (AMD EPYC, Intel Xeon)."]}